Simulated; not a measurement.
{"formula": "V3CAs", "space_group": "Cmcm", "property": "Raman spectrum", "method": {"name": "harmonic modes at Γ, from force constants by perturbation theory in r²SCAN", "program": "The DFT code, with our own scripts for the modes and their symmetries", "known_error": "In our tests on 8 metals, half of 23 measured Raman lines were met within 2.1%, but three were 13 to 15% off."}, "notes": ["The lines' areas aren't calculated.", "The k-points can move a metal's low modes far: in our tests a denser mesh raised one by half in one metal, and made a large imaginary one real in another.", "Wavevectors q are in the reciprocal axes of the conventional cell."], "caution": "Some of these results are doubtful; see the notes after them.", "structure": {"cell": {"a": 3.13, "b": 10.026, "c": 7.634}, "sites": [["V", "4c", 0, 0.0453, 0.25], ["V", "8f", 0, 0.3732, 0.052], ["C", "4a", 0, 0, 0], ["As", "4c", 0, 0.7418, 0.25]], "relaxed_in": "r²SCAN", "starting_structure": "a measured one from the Crystallography Open Database"}, "values": {"lines_allowed_by_symmetry": 12, "strongest_line_cm-1": null, "strongest_line_percent_of_area": null, "strongest_line_efficiency_1e-9_per_cm_per_sr": null, "total_efficiency_1e-9_per_cm_per_sr": null, "lines": [{"frequency_cm-1": 152, "symmetry": "Ag", "kinetic_energy_and_motion": "V 54%, As 46%"}, {"frequency_cm-1": 154, "symmetry": "B3g", "kinetic_energy_and_motion": "As 51%, V 49%"}, {"frequency_cm-1": 160, "symmetry": "B1g", "kinetic_energy_and_motion": "As 60%, V 40%"}, {"frequency_cm-1": 199, "symmetry": "B3g", "kinetic_energy_and_motion": "V 78%, As 22%"}, {"frequency_cm-1": 201, "symmetry": "Ag", "kinetic_energy_and_motion": "V 73%, As 27%"}, {"frequency_cm-1": 215, "symmetry": "B1g", "kinetic_energy_and_motion": "V 94%"}, {"frequency_cm-1": 227, "symmetry": "B2g", "kinetic_energy_and_motion": "V 100%"}, {"frequency_cm-1": 246, "symmetry": "B1g", "kinetic_energy_and_motion": "V 66%, As 34%"}, {"frequency_cm-1": 258, "symmetry": "Ag", "kinetic_energy_and_motion": "V 82%, As 18%"}, {"frequency_cm-1": 285, "symmetry": "B3g", "kinetic_energy_and_motion": "V 75%, As 25%"}, {"frequency_cm-1": 309, "symmetry": "Ag", "kinetic_energy_and_motion": "V 91%"}, {"frequency_cm-1": 374, "symmetry": "B3g", "kinetic_energy_and_motion": "V 98%"}], "optical_modes_by_where_symmetry_allows_them": {"Raman": "4Ag + 3B1g + B2g + 4B3g", "infrared": "5B1u + 5B2u + 3B3u", "neither Raman nor infrared": "2Au"}}, "ground_state": {"method": "r²SCAN", "program": "dft", "energy_above_hull_meV_per_atom": 23, "magnetic_order": "none"}, "notes_on_the_results": {"notes": ["In r²SCAN the crystal has no gap, so any laser would be in resonance.", "Its harmonic spectrum, by frozen waves, has a mode of 61i cm⁻¹ at q = (1/2, 1/2, 0), so the crystal may distort at 0 K, and all of this is for the undistorted structure."]}, "run_times": {"this_property": ["r²SCAN DFPT Γ-point phonons with their ground state (10 atoms, 800 k-points): 21 min on 16 vCPUs (AMD EPYC)."]}}